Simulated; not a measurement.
{"formula": "PdPt", "space_group": "I4_1/amd", "property": "band gap", "method": {"name": "HSE06, without phonons or spin–orbit coupling", "program": "dft", "known_error": "In our tests HSE06 closed several narrow gaps, of up to 0.3 eV, and an optical one of 0.75 eV. A zero can also be false where the real crystal has a lower symmetry."}, "notes": ["The remaining notes are on the crystal's structure and ground state.", "The magnetic orders were compared without spin–orbit coupling, which is strong on Pt, and can change which is lowest."], "caution": "The crystal's structure or ground state is in some doubt; see the notes after the results.", "structure": {"origin_choice": 2, "cell": {"a": 3.933, "c": 7.817}, "sites": [["Pd", "4a", 0, 0.75, 0.125], ["Pt", "4b", 0, 0.25, 0.375]], "relaxed_in": "r²SCAN", "starting_structure": "a calculated one from the Alexandria database"}, "values": {"band_gap_eV": 0.0}, "ground_state": {"method": "r²SCAN", "program": "dft", "energy_above_hull_meV_per_atom": 9, "band_gap_eV": 0.0, "band_gap_with_spin_orbit_eV": 0.0, "magnetic_order": "ferromagnetic"}, "notes_on_the_results": {"notes": ["Neither spin has a gap at the Fermi level in HSE06.", "The remaining notes are on the crystal's structure and ground state.", "The crystal lies 9 meV per atom above another structure of this formula, one from the Materials Project in space group R-3m.", "DFT often gives a metal weak moments that the real one lacks, so this one's may not be real.", "Spin–orbit coupling takes the ground state's density of states at the Fermi level from 1.14 to 1.48 per eV per atom. So large a change may come from a sharp peak, and is then unreliable.", "Spin–orbit coupling takes the ground state's largest spin moment from 0.53 to 0.30 μB."]}, "run_times": {"this_property": ["HSE06 single point with band energies (4 atoms, 245 k-points, bands at 12 k-points, spin-polarised): 21 s on 16 vCPUs (AMD EPYC).", "HSE06 single point (4 atoms, 245 k-points, spin-polarised): 14 s on 16 vCPUs (AMD EPYC).", "Together these used 9.3 vCPU-minutes."]}}